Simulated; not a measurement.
{"material": "amorphous Y₀.₇Sc₀.₃O₁.₀₉N₀.₂₇ on Ge", "family": "amorphous insulators on silicon, germanium and other cubic channels", "design": {"channel": "Ge", "host": "Y", "guest": "Sc", "share": 0.3, "nitrogen": 0.2}, "what": "one periodic stack of partly crystallised Y₀.₇Sc₀.₃O₁.₀₉N₀.₂₇ and Ge(001), with two interfaces", "formula": "Sc16Y37Ge88N17O70", "method": "A stack is periodic, with two abrupt interfaces on Ge(001), and has no native oxide, interlayer, hydrogen or fixed charge. The insulator has just enough extra anions to take the electrons of the faces' cut bonds. The insulator was melted and quenched between the faces by the learned potential PET-MAD, with every mass set to 25 u, under restraints that keep the channel whole, its back bonds free of anions, the anions apart and the film unpolarised. Then r²SCAN relaxed it for up to about eight steps at one k-point, with the channel's inner planes held, and lined up the two sides by the potentials at their atoms. The insulator's edges are medians over 6 cells of the glass alone, which PET-MAD quenched and r²SCAN relaxed. They are from PBE0 with 1/ε∞ of exact exchange, in one snapshot of PET-MAD's zero-point and 300 K vibrations. The channel's edges are HSE06's at r²SCAN's lattice, with the valence edge raised as spin–orbit coupling raises r²SCAN's. The code is our DFT code, but for the channel's lattice and spin–orbit shift and the glass's ε∞, which are VASP's.", "check_against_measurements": {"summary": "This method failed its check, against internal photoemission from one group on 12 channels and photoemission from seven groups on silicon. Between channels, a change in the insulator's conduction edge over the channel's valence edge was 0.68 eV off (root mean square), where 0.5 was allowed and predicting no change gives 0.70. A change of insulator was 0.69 eV off for electrons, against 0.64, and 0.87 for holes, against 0.92. Without silica, both were about twice as far off as predicting no change. Against internal photoemission, the conduction edges of insulators other than silica lay 0.5 eV too low on silicon, on average, and 0.5 eV too high on germanium. Barriers for holes were 0.7 eV too high on average, and Al₂O₃'s and HfO₂'s on silicon 0.9 to 2.3 eV too high. Nine of the alloy channels weren't compared, SiGe among them. The channel's gap, which the barrier for electrons subtracts, is unchecked, as are the density, the permittivity and the bonds.", "properties": {}}, "caveats": ["The potential feels no long-range field, and it sets where the ions near the interface end up, and so the interface's dipole. Melting eight pairs again in r²SCAN moved their mean barriers by up to 0.7 eV, and the standard errors leave that out.", "A stack has a gap if r²SCAN gives it over 0.3 eV at its one k-point. The others are averaged in, and the mean is unsound if they are the majority.", "By our own rule, a cell is partly crystallised if its cations' strongest Bragg peak is over half a perfect crystal's. Glassy ones have 0.15 to 0.4 of it, and some lie between.", "The hybrid's gaps of these glasses can miss those of real films by about 2 eV either way. Silica's is 9.9 eV against a measured 8.9 (Afanas'ev and Stesmans, 2000)."], "this_stack": {"electron_barrier_ev": 2.56, "hole_barrier_ev": 1.009, "r2scan_gap_at_one_k_point_ev": 0.652}, "mean_of_all_stacks": {"electron_barrier_ev": 1.986, "hole_barrier_ev": 1.583, "percent_with_a_gap": 50.0}, "partly_crystallised": true, "strongest_bragg_peak_of_the_cations": 0.597, "mean_atom_of_the_channel_faces": {"bonds_to_insulator_anions": 2.0, "bonds_to_insulator_cations": 0.0, "bonds_along_the_face": 0.0, "share_with_under_four_bonds": 0.0}, "largest_force_left_ev_angstrom": 0.056, "quench_ps": 14.1, "structure_from_learned_potential": {"lattice_angstrom": [[11.361, 0.0, 0.0], [0.0, 11.361, 0.0], [0.0, 0.0, 31.78]], "sites_fractional": [["Ge", 0.9951, 0.9914, 0.4408], ["Ge", 0.2518, 0.2587, 0.4393], ["Ge", 0.0055, 0.5139, 0.4488], ["Ge", 0.2159, 0.7416, 0.4527], ["Ge", 0.5138, 0.0467, 0.4518], ["Ge", 0.7338, 0.2325, 0.4527], ["Ge", 0.4812, 0.4783, 0.4529], ["Ge", 0.7884, 0.7689, 0.4563], ["Ge", 0.1152, 0.3826, 0.4009], ["Ge", 0.3764, 0.1233, 0.398], ["Ge", 0.13, 0.8722, 0.3987], ["Ge", 0.3694, 0.6297, 0.4104], ["Ge", 0.6336, 0.3813, 0.407], ["Ge", 0.8666, 0.1275, 0.4022], ["Ge", 0.6246, 0.8776, 0.4141], ["Ge", 0.8697, 0.6287, 0.4038], ["Ge", 0.9952, 0.2498, 0.3579], ["Ge", 0.2512, 0.9994, 0.3555], ["Ge", 0.9976, 0.7483, 0.3572], ["Ge", 0.2529, 0.5046, 0.3594], ["Ge", 0.506, 0.2564, 0.3585], ["Ge", 0.7438, 0.9942, 0.3599], ["Ge", 0.5004, 0.7536, 0.3639], ["Ge", 0.7499, 0.5025, 0.3588], ["Ge", 0.125, 0.125, 0.3128], ["Ge", 0.375, 0.375, 0.3128], ["Ge", 0.125, 0.625, 0.3128], ["Ge", 0.375, 0.875, 0.3128], ["Ge", 0.625, 0.125, 0.3128], ["Ge", 0.875, 0.375, 0.3128], ["Ge", 0.625, 0.625, 0.3128], ["Ge", 0.875, 0.875, 0.3128], ["Ge", 0.0, 0.0, 0.2681], ["Ge", 0.25, 0.25, 0.2681], ["Ge", 0.0, 0.5, 0.2681], ["Ge", 0.25, 0.75, 0.2681], ["Ge", 0.5, 0.0, 0.2681], ["Ge", 0.75, 0.25, 0.2681], ["Ge", 0.5, 0.5, 0.2681], ["Ge", 0.75, 0.75, 0.2681], ["Ge", 0.125, 0.375, 0.2234], ["Ge", 0.375, 0.125, 0.2234], ["Ge", 0.125, 0.875, 0.2234], ["Ge", 0.375, 0.625, 0.2234], ["Ge", 0.625, 0.375, 0.2234], ["Ge", 0.875, 0.125, 0.2234], ["Ge", 0.625, 0.875, 0.2234], ["Ge", 0.875, 0.625, 0.2234], ["Ge", 0.0, 0.25, 0.1787], ["Ge", 0.25, 0.0, 0.1787], ["Ge", 0.0, 0.75, 0.1787], ["Ge", 0.25, 0.5, 0.1787], ["Ge", 0.5, 0.25, 0.1787], ["Ge", 0.75, 0.0, 0.1787], ["Ge", 0.5, 0.75, 0.1787], ["Ge", 0.75, 0.5, 0.1787], ["Ge", 0.125, 0.125, 0.1341], ["Ge", 0.375, 0.375, 0.1341], ["Ge", 0.125, 0.625, 0.1341], ["Ge", 0.375, 0.875, 0.1341], ["Ge", 0.625, 0.125, 0.1341], ["Ge", 0.875, 0.375, 0.1341], ["Ge", 0.625, 0.625, 0.1341], ["Ge", 0.875, 0.875, 0.1341], ["Ge", 0.0031, 0.9965, 0.0886], ["Ge", 0.2579, 0.2457, 0.087], ["Ge", 0.0022, 0.4983, 0.0853], ["Ge", 0.2478, 0.7541, 0.0902], ["Ge", 0.4951, 0.0027, 0.0869], ["Ge", 0.7505, 0.2524, 0.091], ["Ge", 0.4916, 0.5036, 0.0891], ["Ge", 0.7534, 0.749, 0.0897], ["Ge", 0.143, 0.3734, 0.0407], ["Ge", 0.377, 0.1276, 0.0361], ["Ge", 0.1266, 0.8692, 0.0424], ["Ge", 0.3678, 0.6348, 0.0438], ["Ge", 0.6168, 0.3708, 0.0487], ["Ge", 0.8822, 0.1334, 0.048], ["Ge", 0.6312, 0.8774, 0.0474], ["Ge", 0.8766, 0.6346, 0.041], ["Ge", 0.0212, 0.2355, 1.0], ["Ge", 0.2258, 0.0131, 0.9942], ["Ge", 0.0278, 0.7287, 0.9922], ["Ge", 0.2373, 0.5281, 0.9932], ["Ge", 0.5397, 0.2306, 0.9951], ["Ge", 0.7477, 0.0167, 0.0064], ["Ge", 0.5133, 0.7491, 0.0023], ["Ge", 0.721, 0.5168, 0.0072], ["N", 0.7181, 0.8997, 0.6269], ["N", 0.6483, 0.1196, 0.9795], ["Sc", 0.8836, 0.9704, 0.6148], ["Y", 0.4864, 0.4833, 0.6951], ["Y", 0.9163, 0.7551, 0.7654], ["N", 0.9038, 0.1553, 0.6986], ["O", 0.0467, 0.0517, 0.4929], ["O", 0.3265, 0.595, 0.7164], ["N", 0.1783, 0.7828, 0.8561], ["O", 0.9741, 0.4422, 0.4972], ["O", 0.5453, 0.4289, 0.7599], ["N", 0.8618, 0.6291, 0.6353], ["Y", 0.2313, 0.7046, 0.7882], ["O", 0.7715, 0.4214, 0.5744], ["N", 0.594, 0.1736, 0.4705], ["O", 0.6161, 0.3435, 0.837], ["O", 0.2237, 0.2133, 0.4942], ["O", 0.6535, 0.8657, 0.8736], ["O", 0.0964, 0.5418, 0.6634], ["O", 0.2331, 0.0706, 0.8143], ["O", 0.0295, 0.2836, 0.8199], ["Y", 0.8396, 0.0195, 0.5192], ["O", 0.0938, 0.8443, 0.766], ["O", 0.6687, 0.9628, 0.5348], ["O", 0.5545, 0.6638, 0.6851], ["Y", 0.3413, 0.0098, 0.7624], ["Sc", 0.7857, 0.3084, 0.8255], ["O", 0.8773, 0.8723, 0.7109], ["O", 0.9107, 0.6502, 0.8234], ["Y", 0.0608, 0.7282, 0.6343], ["Y", 0.9962, 0.2349, 0.6309], ["O", 0.0731, 0.669, 0.5711], ["Y", 0.9251, 0.4957, 0.9259], ["O", 0.2551, 0.7974, 0.6369], ["O", 0.422, 0.4213, 0.8846], ["O", 0.3284, 0.3746, 0.6712], ["Y", 0.2517, 0.7781, 0.9195], ["O", 0.4396, 0.1046, 0.9159], ["Y", 0.4903, 0.9968, 0.562], ["O", 0.8436, 0.6519, 0.9033], ["O", 0.6941, 0.4497, 0.6927], ["Y", 0.2235, 0.4251, 0.6094], ["Sc", 0.2431, 0.4634, 0.8787], ["N", 0.2697, 0.4903, 0.8161], ["Sc", 0.5111, 0.2507, 0.8831], ["O", 0.0795, 0.5949, 0.755], ["O", 0.0937, 0.0728, 0.8833], ["O", 0.7738, 0.8814, 0.7929], ["Y", 0.5483, 0.212, 0.7796], ["O", 0.9674, 0.2952, 0.9522], ["Sc", 0.7159, 0.5109, 0.7542], ["O", 0.6235, 0.6156, 0.5867], ["O", 0.6463, 0.1622, 0.7199], ["Y", 0.7736, 0.0055, 0.8489], ["O", 0.4093, 0.0454, 0.4967], ["Y", 0.0123, 0.4866, 0.8077], ["N", 0.8989, 0.1297, 0.5801], ["Y", 0.5765, 0.9801, 0.9246], ["O", 0.1983, 0.2905, 0.8824], ["Y", 0.4283, 0.2651, 0.5137], ["N", 0.2117, 0.824, 0.5015], ["Sc", 0.9734, 0.2407, 0.7556], ["O", 0.3035, 0.5676, 0.9419], ["Y", 0.0796, 0.9597, 0.8232], ["O", 0.5442, 0.1939, 0.5616], ["Y", 0.7804, 0.0291, 0.7448], ["O", 0.0852, 0.5747, 0.9862], ["O", 0.483, 0.8072, 0.5623], ["N", 0.3819, 0.8109, 0.7609], ["O", 0.9341, 0.8893, 0.8662], ["O", 0.3643, 0.345, 0.5721], ["Sc", 0.0004, 0.719, 0.8749], ["O", 0.8633, 0.3593, 0.8811], ["Y", 0.4626, 0.2511, 0.6217], ["Sc", 0.7079, 0.5046, 0.6251], ["O", 0.366, 0.3635, 0.4549], ["O", 0.8239, 0.6302, 0.7257], ["O", 0.8067, 0.7027, 0.5082], ["Y", 0.5131, 0.5152, 0.932], ["Y", 0.2437, 0.2852, 0.8003], ["O", 0.8097, 0.9507, 0.9615], ["Y", 0.3019, 0.7631, 0.5676], ["O", 0.2727, 0.9786, 0.5642], ["O", 0.0407, 0.9265, 0.6432], ["Y", 0.0092, 0.7754, 0.5178], ["N", 0.0561, 0.7807, 0.9402], ["Sc", 0.2489, 0.2242, 0.7001], ["O", 0.602, 0.6166, 0.9876], ["Sc", 0.4845, 0.5154, 0.5715], ["Y", 0.6905, 0.7864, 0.5662], ["Y", 0.9828, 0.9734, 0.9274], ["O", 0.3688, 0.2121, 0.7499], ["O", 0.2457, 0.9623, 0.942], ["O", 0.6249, 0.8959, 0.7157], ["O", 0.6654, 0.2121, 0.6364], ["Y", 0.4979, 0.5014, 0.8234], ["O", 0.092, 0.6389, 0.4684], ["Y", 0.0425, 0.9839, 0.7131], ["Sc", 0.0209, 0.2376, 0.8809], ["O", 0.4066, 0.2173, 0.8361], ["Sc", 0.1841, 0.4935, 0.7165], ["O", 0.4654, 0.813, 0.9545], ["O", 0.5484, 0.3189, 0.9475], ["O", 0.5065, 0.4596, 0.5084], ["Sc", 0.9161, 0.5228, 0.6822], ["N", 0.0563, 0.3629, 0.5776], ["O", 0.5382, 0.433, 0.6264], ["O", 0.6545, 0.1348, 0.8877], ["Y", 0.7661, 0.2406, 0.9306], ["O", 0.8815, 0.1225, 0.896], ["N", 0.4399, 0.0527, 0.6322], ["Y", 0.3917, 0.7613, 0.6922], ["O", 0.6416, 0.6394, 0.7996], ["N", 0.2292, 0.0388, 0.7049], ["O", 0.5273, 0.02, 0.7882], ["Sc", 0.2308, 0.0084, 0.5067], ["Sc", 0.7566, 0.2737, 0.6868], ["O", 0.7525, 0.1508, 0.8013], ["O", 0.5837, 0.6008, 0.8803], ["O", 0.8232, 0.2229, 0.5013], ["Y", 0.7326, 0.7614, 0.6781], ["Y", 0.2434, 0.0084, 0.6347], ["O", 0.8779, 0.3752, 0.652], ["O", 0.9026, 0.8766, 0.5622], ["Y", 0.0263, 0.258, 0.5203], ["O", 0.7569, 0.4424, 0.96], ["N", 0.1328, 0.3227, 0.7382], ["N", 0.8484, 0.3928, 0.7727], ["Y", 0.5754, 0.8358, 0.7792], ["O", 0.3297, 0.5802, 0.5858], ["O", 0.0677, 0.5293, 0.8801], ["Y", 0.7313, 0.2402, 0.5702], ["Y", 0.2793, 0.1093, 0.8809], ["O", 0.9733, 0.0609, 0.7754], ["O", 0.1875, 0.2062, 0.6373], ["Y", 0.6079, 0.0303, 0.6641], ["Sc", 0.7195, 0.6966, 0.8599], ["O", 0.0937, 0.1019, 0.9808], ["Y", 0.9388, 0.5112, 0.5661], ["N", 0.8991, 0.8842, 0.4673]]}, "structure_after_r2scan": {"lattice_angstrom": [[11.361, 0.0, 0.0], [0.0, 11.361, 0.0], [0.0, 0.0, 31.78]], "sites_fractional": [["Ge", 0.9964, 0.9875, 0.4393], ["Ge", 0.2533, 0.2542, 0.438], ["Ge", 0.007, 0.5077, 0.448], ["Ge", 0.2149, 0.7383, 0.4508], ["Ge", 0.5138, 0.0415, 0.4497], ["Ge", 0.7345, 0.2258, 0.4506], ["Ge", 0.4803, 0.4723, 0.4504], ["Ge", 0.7902, 0.7677, 0.4535], ["Ge", 0.116, 0.3773, 0.4004], ["Ge", 0.377, 0.1196, 0.3971], ["Ge", 0.1309, 0.8701, 0.3975], ["Ge", 0.3701, 0.6268, 0.41], ["Ge", 0.6344, 0.3774, 0.4066], ["Ge", 0.8689, 0.1234, 0.4011], ["Ge", 0.6253, 0.8746, 0.4133], ["Ge", 0.8707, 0.6233, 0.4033], ["Ge", 0.9944, 0.2482, 0.357], ["Ge", 0.2504, 0.9984, 0.3545], ["Ge", 0.9967, 0.7462, 0.3567], ["Ge", 0.2521, 0.5024, 0.3591], ["Ge", 0.5056, 0.2554, 0.358], ["Ge", 0.7439, 0.9927, 0.3592], ["Ge", 0.5001, 0.7522, 0.3628], ["Ge", 0.7485, 0.5005, 0.3577], ["Ge", 0.125, 0.125, 0.3128], ["Ge", 0.375, 0.375, 0.3128], ["Ge", 0.125, 0.625, 0.3128], ["Ge", 0.375, 0.875, 0.3128], ["Ge", 0.625, 0.125, 0.3128], ["Ge", 0.875, 0.375, 0.3128], ["Ge", 0.625, 0.625, 0.3128], ["Ge", 0.875, 0.875, 0.3128], ["Ge", 0.0, 0.0, 0.2681], ["Ge", 0.25, 0.25, 0.2681], ["Ge", 0.0, 0.5, 0.2681], ["Ge", 0.25, 0.75, 0.2681], ["Ge", 0.5, 0.0, 0.2681], ["Ge", 0.75, 0.25, 0.2681], ["Ge", 0.5, 0.5, 0.2681], ["Ge", 0.75, 0.75, 0.2681], ["Ge", 0.125, 0.375, 0.2234], ["Ge", 0.375, 0.125, 0.2234], ["Ge", 0.125, 0.875, 0.2234], ["Ge", 0.375, 0.625, 0.2234], ["Ge", 0.625, 0.375, 0.2234], ["Ge", 0.875, 0.125, 0.2234], ["Ge", 0.625, 0.875, 0.2234], ["Ge", 0.875, 0.625, 0.2234], ["Ge", 0.0, 0.25, 0.1787], ["Ge", 0.25, 0.0, 0.1787], ["Ge", 0.0, 0.75, 0.1787], ["Ge", 0.25, 0.5, 0.1787], ["Ge", 0.5, 0.25, 0.1787], ["Ge", 0.75, 0.0, 0.1787], ["Ge", 0.5, 0.75, 0.1787], ["Ge", 0.75, 0.5, 0.1787], ["Ge", 0.125, 0.125, 0.1341], ["Ge", 0.375, 0.375, 0.1341], ["Ge", 0.125, 0.625, 0.1341], ["Ge", 0.375, 0.875, 0.1341], ["Ge", 0.625, 0.125, 0.1341], ["Ge", 0.875, 0.375, 0.1341], ["Ge", 0.625, 0.625, 0.1341], ["Ge", 0.875, 0.875, 0.1341], ["Ge", 0.0036, 0.9963, 0.0892], ["Ge", 0.2577, 0.2461, 0.0873], ["Ge", 0.0027, 0.4988, 0.0856], ["Ge", 0.249, 0.7529, 0.0902], ["Ge", 0.4961, 0.0017, 0.0869], ["Ge", 0.751, 0.2513, 0.0909], ["Ge", 0.4939, 0.5015, 0.0893], ["Ge", 0.7537, 0.7478, 0.0892], ["Ge", 0.1403, 0.3719, 0.0408], ["Ge", 0.3774, 0.1277, 0.0361], ["Ge", 0.1254, 0.868, 0.0429], ["Ge", 0.3712, 0.6332, 0.0441], ["Ge", 0.6183, 0.3699, 0.048], ["Ge", 0.8813, 0.1297, 0.0476], ["Ge", 0.6313, 0.8766, 0.0464], ["Ge", 0.8771, 0.6312, 0.0402], ["Ge", 0.0217, 0.2312, 0.0004], ["Ge", 0.2255, 0.011, 0.9952], ["Ge", 0.0272, 0.7282, 0.9925], ["Ge", 0.2384, 0.5274, 0.9941], ["Ge", 0.5407, 0.2298, 0.9951], ["Ge", 0.7465, 0.0162, 0.0051], ["Ge", 0.5151, 0.7447, 0.0015], ["Ge", 0.7222, 0.5132, 0.0058], ["N", 0.7212, 0.8949, 0.6253], ["N", 0.6481, 0.1205, 0.9789], ["Sc", 0.8871, 0.9638, 0.6132], ["Y", 0.4928, 0.4723, 0.6937], ["Y", 0.9198, 0.7485, 0.7658], ["N", 0.9082, 0.1505, 0.6973], ["O", 0.0494, 0.0487, 0.4898], ["O", 0.3278, 0.5769, 0.7105], ["N", 0.1828, 0.7781, 0.8584], ["O", 0.9796, 0.4388, 0.4968], ["O", 0.5512, 0.4224, 0.7591], ["N", 0.8631, 0.6221, 0.6329], ["Y", 0.233, 0.7011, 0.7922], ["O", 0.7765, 0.4163, 0.5715], ["N", 0.5889, 0.1748, 0.4644], ["O", 0.621, 0.3366, 0.8371], ["O", 0.2256, 0.2089, 0.492], ["O", 0.6553, 0.8601, 0.8734], ["O", 0.0913, 0.5384, 0.6656], ["O", 0.2355, 0.0659, 0.8141], ["O", 0.034, 0.2779, 0.8193], ["Y", 0.8407, 0.0137, 0.5179], ["O", 0.0971, 0.841, 0.7675], ["O", 0.6687, 0.9532, 0.5302], ["O", 0.5572, 0.6565, 0.6842], ["Y", 0.343, 0.0004, 0.7623], ["Sc", 0.7898, 0.2992, 0.8254], ["O", 0.8837, 0.8642, 0.7105], ["O", 0.9088, 0.648, 0.8253], ["Y", 0.0618, 0.7224, 0.635], ["Y", 0.0009, 0.2256, 0.6309], ["O", 0.0743, 0.6656, 0.5709], ["Y", 0.9273, 0.492, 0.9269], ["O", 0.2564, 0.7897, 0.6363], ["O", 0.4263, 0.4204, 0.8837], ["O", 0.3517, 0.3493, 0.6673], ["Y", 0.2533, 0.7744, 0.9219], ["O", 0.4431, 0.0993, 0.9153], ["Y", 0.4922, 0.9891, 0.5602], ["O", 0.848, 0.6488, 0.9049], ["O", 0.7039, 0.4449, 0.6912], ["Y", 0.2323, 0.4105, 0.6104], ["Sc", 0.2476, 0.4598, 0.8786], ["N", 0.2702, 0.4866, 0.8158], ["Sc", 0.5134, 0.2473, 0.8831], ["O", 0.0792, 0.5937, 0.7591], ["O", 0.0971, 0.0697, 0.8837], ["O", 0.7771, 0.8753, 0.7928], ["Y", 0.5517, 0.2041, 0.7794], ["O", 0.9678, 0.2904, 0.9525], ["Sc", 0.7196, 0.5049, 0.754], ["O", 0.6263, 0.6096, 0.5835], ["O", 0.6501, 0.1558, 0.7187], ["Y", 0.7738, 0.9994, 0.8485], ["O", 0.4102, 0.0368, 0.4941], ["Y", 0.0114, 0.4829, 0.811], ["N", 0.9042, 0.1235, 0.5775], ["Y", 0.5799, 0.9747, 0.9247], ["O", 0.2023, 0.2869, 0.8813], ["Y", 0.4305, 0.2612, 0.5121], ["N", 0.2102, 0.8172, 0.4999], ["Sc", 0.9779, 0.2375, 0.7549], ["O", 0.3054, 0.5598, 0.9432], ["Y", 0.0795, 0.9597, 0.823], ["O", 0.5499, 0.1869, 0.5577], ["Y", 0.7831, 0.0224, 0.7443], ["O", 0.0887, 0.5765, 0.9859], ["O", 0.4824, 0.7993, 0.5602], ["N", 0.3837, 0.7987, 0.7609], ["O", 0.9361, 0.886, 0.8665], ["O", 0.3703, 0.339, 0.5702], ["Sc", 0.0028, 0.7169, 0.8767], ["O", 0.8691, 0.3579, 0.8804], ["Y", 0.47, 0.2429, 0.6202], ["Sc", 0.7104, 0.5001, 0.6222], ["O", 0.3647, 0.361, 0.4522], ["O", 0.8271, 0.6252, 0.725], ["O", 0.8031, 0.7004, 0.5044], ["Y", 0.519, 0.5122, 0.9314], ["Y", 0.2462, 0.2797, 0.8], ["O", 0.8035, 0.9566, 0.9579], ["Y", 0.3015, 0.755, 0.568], ["O", 0.2745, 0.9707, 0.563], ["O", 0.0429, 0.9218, 0.6419], ["Y", 0.0066, 0.7645, 0.5169], ["N", 0.0562, 0.7815, 0.941], ["Sc", 0.257, 0.217, 0.6999], ["O", 0.6054, 0.6149, 0.9869], ["Sc", 0.4864, 0.5096, 0.5702], ["Y", 0.6926, 0.7804, 0.5647], ["Y", 0.9832, 0.9732, 0.9269], ["O", 0.3721, 0.2039, 0.7503], ["O", 0.2511, 0.9593, 0.9439], ["O", 0.6327, 0.8905, 0.7154], ["O", 0.6695, 0.2028, 0.635], ["Y", 0.505, 0.4961, 0.823], ["O", 0.0923, 0.6353, 0.4645], ["Y", 0.0455, 0.9791, 0.7129], ["Sc", 0.0256, 0.2358, 0.8804], ["O", 0.4097, 0.2135, 0.836], ["Sc", 0.1766, 0.4933, 0.7199], ["O", 0.4668, 0.8026, 0.953], ["O", 0.5433, 0.3165, 0.9476], ["O", 0.5058, 0.4561, 0.5054], ["Sc", 0.9096, 0.5149, 0.6808], ["N", 0.065, 0.3536, 0.5773], ["O", 0.5455, 0.4264, 0.6236], ["O", 0.6568, 0.1291, 0.8874], ["Y", 0.769, 0.2355, 0.9295], ["O", 0.8843, 0.1219, 0.8933], ["N", 0.4453, 0.045, 0.6291], ["Y", 0.3901, 0.7464, 0.6922], ["O", 0.6476, 0.633, 0.7988], ["N", 0.2333, 0.0319, 0.7044], ["O", 0.5294, 0.012, 0.7869], ["Sc", 0.232, 0.0009, 0.506], ["Sc", 0.7609, 0.2659, 0.6856], ["O", 0.753, 0.1432, 0.8006], ["O", 0.5925, 0.5931, 0.8794], ["O", 0.8209, 0.2158, 0.499], ["Y", 0.7358, 0.7562, 0.6778], ["Y", 0.2493, 0.0015, 0.6345], ["O", 0.88, 0.3672, 0.6481], ["O", 0.9026, 0.8694, 0.5601], ["Y", 0.0275, 0.2523, 0.5208], ["O", 0.7536, 0.4394, 0.9581], ["N", 0.1376, 0.3177, 0.7365], ["N", 0.8514, 0.3862, 0.7727], ["Y", 0.578, 0.8278, 0.7783], ["O", 0.3316, 0.5717, 0.5859], ["O", 0.0699, 0.526, 0.8812], ["Y", 0.7352, 0.2357, 0.57], ["Y", 0.283, 0.1048, 0.8806], ["O", 0.9764, 0.0584, 0.7745], ["O", 0.1923, 0.1987, 0.6367], ["Y", 0.6106, 0.0232, 0.6631], ["Sc", 0.7266, 0.6918, 0.8593], ["O", 0.0953, 0.0998, 0.9805], ["Y", 0.9469, 0.5021, 0.5695], ["N", 0.9012, 0.8804, 0.4651]]}, "definitions": "The barrier for holes is the channel's valence edge less the insulator's, and that for electrons is the insulator's conduction edge less the channel's. By our own rule, the glass's valence edge passes over one filled level for every 20 anions, which in oxides usually puts it 0.2 to 0.7 eV under the highest, and with nitrogen can put it further. Its conduction edge passes over up to as many empty levels that are spread over fewer than ten atoms.", "run_times": ["r²SCAN and HSE06 on the channel's crystal in our DFT code (8 atoms): 44 s on 16 vCPUs (Intel Xeon).", "melt, quench and vibrations of the glass with PET-MAD, 6 runs (104 atoms): 2,181 to 2,234 s each on 4 vCPUs (AMD EPYC).", "r²SCAN relaxation of the glass in our DFT code, 6 runs (104 atoms): 133 to 477 s each on 16 vCPUs (AMD EPYC, Intel Xeon).", "levels of the glass in our DFT code, once with HSE06 and twice with dielectric-dependent PBE0, 6 runs (104 atoms): 210 to 479 s each on 16 vCPUs (AMD EPYC, Intel Xeon).", "melt and quench of the insulator on the channel with PET-MAD, 10 runs (228 atoms): 838 to 1,680 s each on 16 vCPUs (AMD EPYC).", "r²SCAN relaxation of the stack in our DFT code, 10 runs (228 atoms): 310 to 1,048 s each on 16 vCPUs (AMD EPYC, Intel Xeon)."]}